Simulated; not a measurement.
{"formula": "AcCoSbO6", "space_group": "C2", "property": "effective masses", "method": {"name": "r²SCAN+U without spin–orbit coupling or phonons, as the bare bands' conductivity masses, averaged over each edge's carriers at 300 K", "program": "The DFT code and BoltzTraP2 26.3.1"}, "notes": ["A carrier's mass is the harmonic mean over directions.", "The distance to the next band is the least at one k-point, among the states within 0.1 eV of the edge.", "The moments are held in their order, which a real crystal may have lost at 300 K. Another order, even of nearly the same energy, can halve or double a heavy mass.", "These masses can depend strongly on the U, and with the same U two codes differed by a quarter in one of our tests. Real carriers in such a crystal may hop as small polarons, which are left out.", "The remaining notes are on the crystal's structure and ground state.", "The crystal's structure is within 0.1 Å of space group P312.", "In our tests on oxides, the gap in r²SCAN with a U missed measured ones by 0.5 eV on average, and was about as often too wide as too narrow.", "r²SCAN+U can choose the wrong magnetic order, or give one to a crystal that really has none.", "With a U, an order of the d orbitals can distort a crystal far more than it really does."], "caution": "Some of these results are doubtful; see the notes after them.", "structure": {"cell": {"a": 5.125, "b": 8.825, "c": 5.413, "beta": 90.52}, "sites": [["Co", "2a", 0, 0, 0], ["Ac", "2b", 0, 0.6685, 0.5], ["Sb", "2a", 0, 0.3368, 0], ["O", "4c", 0.118, 0.1628, 0.2017], ["O", "4c", 0.1792, 0.8652, 0.201], ["O", "4c", 0.1996, 0.4828, 0.2036]], "relaxed_in": "r²SCAN+U (U = 2.3 eV on Co)", "starting_structure": "a calculated one from the Alexandria database"}, "values": {"electron_mass_mₑ": 24, "electron_masses_by_direction_mₑ": {"at 16° from the normal to the bc plane": 14, "at 16° from c": 37, "along b": 38}, "electron_density_of_states_mass_mₑ": 11, "effective_density_of_conduction_states_at_300_K_per_cm3": 9.7e+20, "distance_to_the_next_conduction_band_of_its_spin_eV": 0.09, "hole_mass_mₑ": 5.3, "hole_masses_by_direction_mₑ": {"at 20° from c": 3.5, "along b": 5.0, "at 20° from the normal to the bc plane": 12}, "hole_density_of_states_mass_mₑ": 5.3, "effective_density_of_valence_states_at_300_K_per_cm3": 3e+20, "distance_to_the_next_valence_band_of_its_spin_eV": 0.09}, "ground_state": {"method": "r²SCAN+U", "program": "dft", "energy_above_hull_meV_per_atom": 31, "magnetic_order": "antiferromagnetic"}, "notes_on_the_results": {"notes": ["The magnetic cell is twice as large as the crystal's primitive cell. That folds the bands, so the next band can be the same one, brought from another wavevector.", "The remaining notes are on the crystal's structure and ground state.", "The crystal's relaxation began in space group P312 with 9 atoms in the primitive cell, and didn't keep that symmetry."], "on_the_method": {"known_error": "We have no test on magnets or on bands as narrow as its electrons' and holes', whose masses depend strongly on the functional and the U, and whose real carriers often hop as small polarons."}}, "run_times": {"this_property": ["r²SCAN+U single point with band energies, 4 runs (18 atoms, 180 k-points, spin-polarised): from 2.2 min (bands at 78 k-points) to 5.0 min (bands at 320 k-points) on 16 vCPUs (Intel Xeon), summing to 15 min.", "BoltzTraP2, band interpolation and Boltzmann transport (18 atoms, 16 bands, 251 irreducible k-points): 6 s on 4 vCPUs (AMD EPYC).", "Together these used 4.0 vCPU-hours."]}}